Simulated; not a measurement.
{"formula": "K2NiBr5", "space_group": "P4/mmm", "property": "relaxed structure and formation energy", "method": {"name": "r²SCAN+U+rVV10 (U = 2.4 eV on Ni)", "program": "dft", "known_error": "On oxides and halides with a U in our tests, it missed measured formation enthalpies by 0.03 eV per atom and volumes by 2% on average. Its competing phases and elements may have used any of our builds. Put on one zero, their energies agreed within 0.13 meV per atom in nine of ten, but about one magnetic run in fifty ended in another state."}, "notes": ["A learned potential took the relaxation's first steps, and DFT finished it. No distortion of lower symmetry was looked for, except any that an order of spins or orbitals brings, so the crystal may be unstable against one.", "The hull is built from a list of measured and predicted phases of these elements, in the same method. Most of those were relaxed by a learned potential and then loosely by DFT, which in a few left the potential's cell as it was.", "The energies of the metals with a U, and of O₂, F₂ and Cl₂, each have a shift that is fitted to measured formation enthalpies.", "The states at the Fermi level are averaged over about 0.1 eV.", "A label such as Br1 counts that element's sites, in the structure's order.", "The formation energy is relative to bcc K, Ni's fitted energy and solid Br₂.", "Our list of phases has no other structure of this formula, so none was compared.", "r²SCAN+U+rVV10 can choose the wrong magnetic order, or give one to a crystal that really has none."], "caution": "Some of these results are doubtful; see the notes after them.", "structure": {"cell": {"a": 6.955, "c": 5.105}, "sites": [["K", "2e", 0, 0.5, 0.5], ["Ni", "1a", 0, 0, 0], ["Br", "1b", 0, 0, 0.5], ["Br", "4j", 0.2498, 0.2498, 0]], "relaxed_in": "r²SCAN+U+rVV10 (U = 2.4 eV on Ni)", "before_relaxation": {"source": "a calculated one, made by putting other elements into a structure from the Materials Project or the Crystallography Open Database and relaxing it with the learned potential PET-OMat", "space_group": "P4/mmm", "cell": {"a": 7.222, "c": 5.066}, "sites": [["K", "2e", 0, 0.5, 0.5], ["Ni", "1a", 0, 0, 0], ["Br", "1b", 0, 0, 0.5], ["Br", "4j", 0.2367, 0.2367, 0]]}}, "values": {"formation_energy_eV_per_atom": -1.15, "energy_above_hull_meV_per_atom": 101, "band_gap_eV": 0.0, "states_at_fermi_level_per_eV_per_atom": 0.25, "unenhanced_sommerfeld_coefficient_mJ_per_K2_per_mol_of_atoms": 0.6, "density_g_per_cm3": 3.61, "volume_Å3_per_atom": 30.87, "magnetic_order": "antiferromagnetic", "kind_of_order_is_decided_in_this_method": true, "net_moment_μB_per_formula_unit": 0.0, "dimensions_of_bonding": 3, "is_polar": false, "nearest_neighbours_Å": {"Ni–Br": 2.46, "K–Br": 3.48}, "neighbours": {"K": "10 Br (2 at 3.48 and 8 at 3.54 Å)", "Ni": "6 Br (4 at 2.46 and 2 at 2.55 Å) [NiBr₆ octahedron]", "Br1": "2 Ni at 2.55 Å (180° apart) and 4 K at 3.48 Å", "Br2": "1 Ni at 2.46 Å and 4 K at 3.54 Å"}, "lowest_mixture_of_other_formulas": [{"formula": "KBr", "space_group": "Fm-3m", "share_of_atoms": 0.375, "formation_energy_eV_per_atom": -1.979, "structure_is_from": "the Materials Project"}, {"formula": "NiBr2", "space_group": "R-3m", "share_of_atoms": 0.375, "formation_energy_eV_per_atom": -0.666, "structure_is_from": "the Materials Project"}, {"formula": "KBr3", "space_group": "Pnma", "share_of_atoms": 0.25, "formation_energy_eV_per_atom": -1.036, "structure_is_by_analogy": true}], "energy_above_that_mixture_meV_per_atom": 101}, "notes_on_the_results": {"notes": ["Through its 6 Br, Ni shares corners with 2 Ni (Ni–Br–Ni 180°). That count leaves out K.", "Occupations of the d shells' natural orbitals, out of 1 for each spin, with U = 2.4 eV on Ni: Ni, majority 1.00 × 3, 0.99, 0.92 and minority 1.00 × 3, 0.29, 0.24.", "The electrons with a U may settle in several states, and this is the lowest that a search found in this cell.", "Its electrons could fill whole bands, but these overlap the next by at least 0.71 eV.", "The crystal comes out as a metal with its U, which suits insulators: a U favours moments, and an order of charges or orbitals that would open a gap can be missed."]}, "run_times": {"relaxation_and_ground_state": ["r²SCAN+U+rVV10 single point, 10 runs: from 8 s (8 atoms, 48 k-points, spin-polarised) to 28 s (8 atoms, 175 k-points, spin-polarised, light settings) on 4 vCPUs (Intel Xeon), summing to 2.5 min.", "r²SCAN+U+rVV10 single point, 7 runs (spin-polarised): from 9 s (16 atoms, 64 k-points, light settings) to 17 s (16 atoms, 245 k-points) on 16 vCPUs (Intel Xeon), summing to 92 s.", "r²SCAN+U+rVV10 search for the lowest filling of the orbitals, 2 runs (8 k-points, spin-polarised, light settings): 18 s (8 atoms) and 18 s (16 atoms) on 4 vCPUs (Intel Xeon).", "r²SCAN+U+rVV10 relaxation, 2 runs (spin-polarised): 7 s (8 atoms, 144 k-points, 5 steps) and 15 s (16 atoms, 96 k-points, 4 steps) on 16 vCPUs.", "r²SCAN+U+rVV10 single point with band energies (16 atoms, 245 k-points, bands at 78 k-points, spin-polarised): 60 s on 16 vCPUs (Intel Xeon).", "Together these used 59 vCPU-minutes."]}}